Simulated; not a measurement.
{"formula": "Pd3CuAl4", "space_group": "R3", "property": "surface energy and work function", "of": {"face": "(1 1 -2 0)", "terminations": ["Al, with PdAl at 0.67 Å beneath it as cut", "Al, with CuAl at 0.66 Å beneath it as cut"]}, "method": {"name": "r²SCAN on a slab", "program": "dft", "known_error": "In our r²SCAN tests, work functions were 0.2 eV too low on average and up to 0.7 (37 faces of 16 crystals), and five elements' mean surface energies within 21% of measurement; compounds' are untested."}, "notes": ["The surface stress is rough: in our test on one face of a metal, it went from 0.8 to 1.9 N/m with the mesh and the thickness.", "The cut breaks 24.2 Al–Al (2.98 to 2.99 Å), 24.2 Pd–Al (2.53 to 2.64 Å), 6.0 Cu–Al (2.57 to 2.63 Å), 6.0 Pd–Cu (2.96 Å) and 6.0 Pd–Pd (3.03 Å) bonds per nm², for the two new faces together.", "The slab's two sides differ, so its energy and stress are their means, and any pair of numbers is in the order of the terminations.", "The slab is bare and stoichiometric. A learned potential (PET-OMat) chose its cut and starting positions, from which r²SCAN relaxed it, with its middle held. A reconstruction may have been missed, and no other thickness was tried."], "caution": "The crystal's structure or ground state is in some doubt; see the notes after the results.", "values": {"mean_surface_energy_J_per_m2": 1.78, "work_function_eV": [4.65, 4.71], "mean_tensile_surface_stress_averaged_over_directions_N_per_m": 1.7, "outer_atoms_move_out_from_slab_middle_A": [{"Al": -0.15}, {"Al": -0.1}]}, "structure": {"cell": {"a": 6.843, "c": 8.37}, "sites": [["Pd", "9b", 0.0304, 0.7607, 0], ["Cu", "3a", 0, 0, 0.5312], ["Al", "3a", 0, 0, 0.2285], ["Al", "9b", 0.1024, 0.3969, 0.4348]], "relaxed_in": "r²SCAN", "starting_structure": "a guess, made by putting other elements into another crystal's structure, and relaxing or resizing it with learned potentials", "slab": {"atoms": 24, "thickness_A": 10.3, "surface_cell": {"a": 4.84, "b": 6.84, "gamma": 90.1}}}, "ground_state": {"method": "r²SCAN", "program": "dft", "energy_above_hull_meV_per_atom": 0, "magnetic_order": "none"}, "notes_on_the_results": {"notes": ["Another cut of this face gives 1.76 J/m², as the mean of its two sides.", "The remaining notes are on the crystal's structure and ground state.", "Learned potentials relaxed some other structures of this formula and put them higher, and DFT didn't calculate them, so one may still be lower."]}, "run_times": {"this_property": ["The learned potential PET-OMat, first guess at the structure, which DFT may not use (8 atoms): 9 s on 4 vCPUs (AMD EPYC).", "The learned potential PET-OMat, screening and relaxations of candidate slabs, 3 runs (at most 112 atoms): from 32 s (1 face) to 2.1 min (12 faces) on 16 vCPUs, summing to 3.8 min.", "r²SCAN relaxation in a fixed cell, 6 runs (24 atoms, cell with vacuum, 4 steps): from 46 s to 72 s (both of those: 48 k-points) on 16 vCPUs (Intel Xeon), summing to 5.8 min.", "r²SCAN single point, 9 runs: from 32 s (24 atoms, 96 k-points, cell with vacuum) to 1.9 min (24 atoms, 144 k-points, cell with vacuum) on 16 vCPUs, summing to 12 min.", "Together these used 5.7 vCPU-hours.", "These runs were for 6 cuts of its faces together."]}}